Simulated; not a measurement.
{"formula": "Na2CoF4", "space_group": "Pbam", "property": "magnetic ground state among collinear orders", "method": {"name": "r²SCAN+U (U = 2.3 eV on Co)", "program": "dft", "known_error": "On oxides and halides with a U in our tests, it told rightly whether a magnet has a net moment or is an antiferromagnet in 158 of 184, missed measured ordered moments by 0.3 μB on average, and gave an order to 10 of 11 that really have none. Its competing phases and elements may have used any of our builds. Put on one zero, their energies agreed within 0.13 meV per atom in nine of ten, but about one magnetic run in fifty ended in another state."}, "notes": ["The moments are spins alone, and a site's is that within a sphere whose radius is about 0.4 of its atom's shortest bond.", "A label such as F1 counts that element's sites, in the structure's order.", "In our tests on five chlorides and bromides, the gap in r²SCAN with a U was up to 1.5 eV too narrow. We have tested no fluoride, whose gap may be several eV too narrow."], "caution": "Some of these results are doubtful; see the notes after them.", "structure": {"cell": {"a": 5.561, "b": 9.491, "c": 3.185}, "sites": [["Na", "4g", 0.0696, 0.319, 0], ["Co", "2b", 0, 0, 0.5], ["F", "4g", 0.2304, 0.0436, 0], ["F", "4h", 0.1369, 0.8051, 0.5]], "relaxed_in": "r²SCAN+U (U = 2.3 eV on Co)", "starting_structure": "a guess, made by putting other elements into another crystal's structure, and relaxing or resizing it with learned potentials"}, "values": {"magnetic_order": "antiferromagnetic", "kind_of_order_is_decided_in_this_method": false, "net_moment_μB_per_formula_unit": 0.0, "site_moments_μB": {"Co": [2.62, -2.62], "F1": [0.05, -0.05], "F2": [0.03, -0.03]}, "list_of_orders": [{"order": "the ground state's order (spins opposed in none of the Co–Co pairs at 3.19 Å, all at 5.50 Å and none at 5.56 Å)", "energy_meV_per_magnetic_atom": -0.2}, {"order": "spins opposed in none of the Co–Co pairs at 3.19 Å, half at 5.50 Å and all at 5.56 Å", "energy_meV_per_magnetic_atom": -0.1}, {"order": "spins opposed in none of the Co–Co pairs at 3.19 Å, half at 5.50 Å and none at 5.56 Å", "energy_meV_per_magnetic_atom": -0.1}, {"order": "parallel spins", "energy_meV_per_magnetic_atom": 0}, {"order": "spins opposed in all of the Co–Co pairs at 3.19 Å, none at 5.50 Å and none at 5.56 Å", "energy_meV_per_magnetic_atom": 1.4}]}, "ground_state": {"method": "r²SCAN+U", "program": "dft", "energy_above_hull_meV_per_atom": 0}, "notes_on_the_results": {"notes": ["By their coarse meshes of k-points, the list's energies can be several meV off.", "The magnetic order is undecided, since the lowest states are too close to rank with confidence. One of them has a net moment of 3.0 μB per formula unit, and the values are for another. Spins are parallel out to 3.19 Å, and opposed in all of the Co–Co pairs at 5.50 Å and in none at 5.56 Å. The spins form alternating (010) layers, 4.7 Å apart.", "This is the lowest state found from ten collinear starts. The list's distances and energies, per Co, are from rougher runs with fewer k-points, on the structure relaxed from parallel spins. With the full k-points, and relaxed only where that promised a gain, this state lies 0.2 meV per Co below parallel spins. Relaxing this order promised next to no gain, so its structure is the one to which the parallel start relaxed. In the rougher runs, an opposed order at +1.4 meV per Co has a gap in r²SCAN+U that is 0.13 eV wider than parallel spins'. The list leaves out further states, from +1.5 up.", "The electrons with a U may settle in several states, and this is the lowest that a search found in this cell."]}}